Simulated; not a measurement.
{"formula": "GaAl7N8", "space_group": "Cm", "property": "a dopant's or impurity's charge states, levels and formation energy", "of": {"defect": "interstitial Ru"}, "series": ["Guests between the atoms in GaAl7N8 (Cm)", "Ru between the atoms in different crystals"], "results": {"r²SCAN": {"method": {"name": "r²SCAN supercell at one k-point, searched from several starting structures in PBEsol, corrected for its size, and set against HSE06's band edges, with the energies of the states that are stable or nearly so from a larger supercell of 128 atoms", "program": "VASP 6.6.1 for the supercells and the alignment of the band edges, and our DFT code for the host's permittivities, gap in HSE06 and competing phases, with our own scripts for the search, the relaxations and the size correction", "known_error": "As it's run here, against 10 measured levels of interstitials (all in Si or Ge), this method was 0.08 eV off on average, or 7% of the gap (18% at worst), where guessing mid-gap is 27% off. Any that it didn't find in the gap (2) count as at its edge. That passed our mark. As it's run here, against 33 measured levels of 4d and 5d metals on a site (21 in Si or Ge), this method was 0.18 eV off on average, or 14% of the gap (35% at worst), and mostly too high, where guessing mid-gap is 26% off. Any that it didn't find in the gap (5) count as at its edge. That passed our mark. The tests of the method as it's run here weren't blind: the calculation, and our rules for which values count, were refined after results on those cases had been seen, though nothing was fitted to them. Formation energies were checked only for 8 interstitial 3d metals in Si, and were 0.43 eV (16%) from measured ones on average, and mostly too low.", "formation_energies": "They are VASP's, all lowered by 0.11 eV, which is our DFT code's difference from it on single points at a charge of +2, each with its own elements. That is because VASP's PAW files here are lighter."}, "values": {"host_band_gap_in_HSE06_eV": 5.23, "stable_charges": [3, 2, 1, 0, -1, -2], "transition_levels": [{"charges": "+3/+2", "above_valence_band_eV": 0.81, "below_conduction_band_eV": 4.42}, {"charges": "+2/+1", "above_valence_band_eV": 3.42, "below_conduction_band_eV": 1.81}, {"charges": "+1/0", "above_valence_band_eV": 3.52, "below_conduction_band_eV": 1.71}, {"charges": "0/-1", "above_valence_band_eV": 4.03, "below_conduction_band_eV": 1.2}, {"charges": "-1/-2", "above_valence_band_eV": 4.78, "below_conduction_band_eV": 0.45}], "formation_energy_with_fermi_level_at_valence_band_top_eV": {"+4": 2.8, "+3": 2.33, "+2": 3.15, "+1": 6.56, "0": 10.08, "-1": 14.1, "-2": 18.89, "-3": 24.48}, "formation_energy_with_fermi_level_in_mid_gap_eV": 8.38, "growth_for_these_energies": {"favours_the_defect": "most", "chemical_potentials_from_elements_at_0_K_eV": {"Ru": -0.79}, "in_equilibrium_with": ["N₂ gas at 1000 K and 1 bar", "solid RuGa₃ from the Materials Project", "solid GaN from the Materials Project"]}, "unpaired_electrons": {"+3": 1, "+2": 0, "+1": 1, "0": null, "-1": 1, "-2": 0}}, "bader_charges": {"method": "Bader's partition of r²SCAN's density in our DFT code, on VASP's structures and spins, in units of e. They are usually much smaller than formal charges.", "by_the_cell's_charge": {"+3": {"guest": 0.71, "nearest_neighbours": [{"element": "Al", "count": 3, "mean_charge": 2.5, "in_the_perfect_crystal": 2.5}, {"element": "N", "count": 6, "mean_charge": -2.13, "in_the_perfect_crystal": -2.39}]}, "+2": {"guest": 0.33, "nearest_neighbours": [{"element": "Al", "count": 6, "mean_charge": 2.5, "in_the_perfect_crystal": 2.5}, {"element": "N", "count": 6, "mean_charge": -2.19, "in_the_perfect_crystal": -2.39}]}, "+1": {"guest": -0.13, "nearest_neighbours": [{"element": "Al", "count": 6, "mean_charge": 2.49, "in_the_perfect_crystal": 2.5}, {"element": "N", "count": 6, "mean_charge": -2.23, "in_the_perfect_crystal": -2.39}]}, "0": {"guest": -0.32, "nearest_neighbours": [{"element": "Ga", "count": 1, "mean_charge": 1.28, "in_the_perfect_crystal": 1.65}, {"element": "Al", "count": 4, "mean_charge": 2.49, "in_the_perfect_crystal": 2.5}, {"element": "N", "count": 3, "mean_charge": -2.19, "in_the_perfect_crystal": -2.36}]}, "−1": {"guest": -0.75, "nearest_neighbours": [{"element": "Ga", "count": 1, "mean_charge": 1.22, "in_the_perfect_crystal": 1.65}, {"element": "Al", "count": 3, "mean_charge": 2.48, "in_the_perfect_crystal": 2.5}, {"element": "N", "count": 3, "mean_charge": -2.25, "in_the_perfect_crystal": -2.36}]}, "−2": {"guest": -1.11, "nearest_neighbours": [{"element": "Ga", "count": 1, "mean_charge": 1.02, "in_the_perfect_crystal": 1.65}, {"element": "Al", "count": 4, "mean_charge": 2.48, "in_the_perfect_crystal": 2.5}, {"element": "N", "count": 3, "mean_charge": -2.29, "in_the_perfect_crystal": -2.36}]}}}, "second_code": {"method": "Our DFT code repeated the stable states in r²SCAN as single points on VASP's structures and spins, with its own PAW files and its own energies of the elements. It then searched each for a lower electronic state, with the spin free and the atoms held. The structures, the band edges, any change in a larger supercell and any hydrogen-like estimate are taken from the first calculation, so those aren't checked.", "levels_above_valence_band": {"(+3/+2)": {"VASP_eV": 0.81, "dft_eV": 0.8, "difference_as_percent_of_the_gap": -0.3}, "(+2/+1)": {"VASP_eV": 3.42, "dft_eV": 3.37, "difference_as_percent_of_the_gap": -0.9}, "(+1/0)": {"VASP_eV": 3.52, "dft_eV": 3.52, "difference_as_percent_of_the_gap": 0.0}, "(0/−1)": {"VASP_eV": 4.03, "dft_eV": 4.0, "difference_as_percent_of_the_gap": -0.5}, "(−1/−2)": {"VASP_eV": 4.78, "dft_eV": 4.76, "difference_as_percent_of_the_gap": -0.3}}, "formation_energy_from_the_elements_in_mid_gap": {"VASP_eV": 7.7, "dft_eV": 7.58, "difference_as_percent": -1.5}, "search_by_charge": {"+3": "It found no state more than 0.05 eV lower.", "+2": "It found no state more than 0.05 eV lower.", "+1": "It found no state more than 0.05 eV lower.", "0": "It found no state more than 0.05 eV lower.", "−1": "It found no state more than 0.05 eV lower.", "−2": "It found no state more than 0.05 eV lower."}}, "g0w0": {"method": "Our DFT code ran G₀W₀ from r²SCAN, without spin–orbit coupling, on the host's own cell, with a k-mesh of 3×3×3, and on the defect's closed shells, with the supercell's 64 sites and one k-point. A closed shell's quasiparticle gives the level with the atoms held, and our own code corrects that for the cell's size, taking its charge as a point. VASP's energy of the relaxation that follows is added where an electron leaves, and subtracted where one arrives. A level that takes several electrons at once is the mean of its steps. These levels weren't converged in the cell's size or checked against measurements, and a d or f level can depend strongly on the functional from which G₀W₀ starts.", "host's_gap_eV": 5.96, "levels": {"(+3/+2)": {"r²SCAN's_level_as_percent_of_HSE06's_gap": 16, "G₀W₀'s_level_above_its_valence_band_eV": 0.91, "as_percent_of_its_gap": 15, "steps": [{"from_charge": 2, "to_charge": 3, "G₀W₀'s_level_with_the_atoms_held_eV": -0.2, "r²SCAN's_relaxation_energy_eV": 0.94, "change_in_a_larger_supercell_eV": 0.17}]}, "(+2/+1)": {"r²SCAN's_level_as_percent_of_HSE06's_gap": 65, "G₀W₀'s_level_above_its_valence_band_eV": 3.54, "as_percent_of_its_gap": 59, "steps": [{"from_charge": 2, "to_charge": 1, "G₀W₀'s_level_with_the_atoms_held_eV": 4.42, "r²SCAN's_relaxation_energy_eV": 0.85, "change_in_a_larger_supercell_eV": -0.03}]}, "(−1/−2)": {"r²SCAN's_level_as_percent_of_HSE06's_gap": 91, "G₀W₀'s_level_above_its_valence_band_eV": 5.13, "as_percent_of_its_gap": 86, "steps": [{"from_charge": -2, "to_charge": -1, "G₀W₀'s_level_with_the_atoms_held_eV": 4.18, "r²SCAN's_relaxation_energy_eV": 0.81, "change_in_a_larger_supercell_eV": 0.13}]}}}}, "HSE06": {"method": {"name": "HSE06 supercell at one k-point, with the atoms relaxed from where r²SCAN left them after a search in PBEsol, and corrected for its size, with r²SCAN's changes of energy in a larger supercell of 128 atoms", "program": "Our DFT code, after the semilocal runs in VASP 6.6.1, with our own scripts for the search, the relaxations and the size correction", "known_error": "As it's run here, against 9 measured levels of interstitials (all in Si or Ge), this method was 0.13 eV off on average, or 12% of the gap (28% at worst), where guessing mid-gap is 26% off. Any that it didn't find in the gap (2) count as at its edge. That missed our pass mark, since it lacked over a fifth of the levels. It gave no value for 1 more. As it's run here, against 33 measured levels of 4d and 5d metals on a site (21 in Si or Ge), this method was 0.12 eV off on average, or 10% of the gap (32% at worst), and mostly too high, where guessing mid-gap is 26% off. Any that it didn't find in the gap (6) count as at its edge. That passed our mark. The tests of the method as it's run here weren't blind: the calculation, and our rules for which values count, were refined after results on those cases had been seen, though nothing was fitted to them."}, "values": {"host_band_gap_eV": 5.23, "stable_charges": [3, 2, 1, 0, -1, -2], "transition_levels": [{"charges": "+3/+2", "above_valence_band_eV": 0.53, "below_conduction_band_eV": 4.7}, {"charges": "+2/+1", "above_valence_band_eV": 3.31, "below_conduction_band_eV": 1.92}, {"charges": "+1/0", "above_valence_band_eV": 3.69, "below_conduction_band_eV": 1.54}, {"charges": "0/-1", "above_valence_band_eV": 3.9, "below_conduction_band_eV": 1.33}, {"charges": "-1/-2", "above_valence_band_eV": 4.72, "below_conduction_band_eV": 0.5}], "capture_of_a_carrier": {"charge_before": 1, "captures": "hole", "zero_phonon_line_eV": 3.31, "relaxation_energy_eV": 1.11, "mean_phonon_energy_meV": 75, "huang_rhys_factor": 14.8, "classical_barrier_to_nonradiative_capture_eV": 1.09, "emission_peak_if_radiative_eV": 2.2, "emission_width_at_300_K_eV": 0.72}}}, "DD-RSH-CAM": {"method": {"name": "DD-RSH-CAM supercell at one k-point, with the atoms relaxed from where r²SCAN left them after a search in PBEsol, and corrected for its size, with r²SCAN's changes of energy in a larger supercell of 128 atoms", "program": "Our DFT code, after the semilocal runs in VASP 6.6.1, with our own scripts for the search, the relaxations and the size correction", "known_error": "As it's run here, against 9 measured levels of interstitials (all in Si or Ge), this method was 0.23 eV off on average, or 20% of the gap (54% at worst), and mostly too high, where guessing mid-gap is 26% off. Any that it didn't find in the gap (2) count as at its edge. That missed our pass mark, since it lacked over a fifth of the levels. It gave no value for 1 more. As it's run here, against 31 measured levels of 4d and 5d metals on a site (21 in Si or Ge), this method was 0.17 eV off on average, or 13% of the gap (32% at worst), and mostly too high, where guessing mid-gap is 25% off. Any that it didn't find in the gap (6) count as at its edge. That passed our mark. It gave no value for 2 more. The tests of the method as it's run here weren't blind: the calculation, and our rules for which values count, were refined after results on those cases had been seen, though nothing was fitted to them."}, "values": {"host_band_gap_eV": 5.99, "stable_charges": [3, 2, 1, 0, -1, -2], "transition_levels": [{"charges": "+3/+2", "above_valence_band_eV": 1.03, "below_conduction_band_eV": 4.95}, {"charges": "+2/+1", "above_valence_band_eV": 3.85, "below_conduction_band_eV": 2.14}, {"charges": "+1/0", "above_valence_band_eV": 4.38, "below_conduction_band_eV": 1.61}, {"charges": "0/-1", "above_valence_band_eV": 4.6, "below_conduction_band_eV": 1.39}, {"charges": "-1/-2", "above_valence_band_eV": 5.45, "below_conduction_band_eV": 0.54}], "capture_of_a_carrier": {"charge_before": 1, "captures": "hole", "zero_phonon_line_eV": 3.85, "relaxation_energy_eV": 1.13, "mean_phonon_energy_meV": 78, "huang_rhys_factor": 14.5, "classical_barrier_to_nonradiative_capture_eV": 1.64, "emission_peak_if_radiative_eV": 2.72, "emission_width_at_300_K_eV": 0.73}}}}, "formation_energy_from_the_elements_in_mid_gap": {"about": "The guest comes from its element at 0 K, and any atom that it replaces returns to its own, so no compound limits their chemical potentials. The Fermi level is in the middle of HSE06's gap, and each method has its own lowest charge there. The elements have r²SCAN's structures and magnetic orders in each method, but for weak moments and moves worth under 0.05 eV, and any change that r²SCAN found in a larger supercell is added in each. Unless it's noted otherwise, the r²SCAN and rev-vdW-DF2 values are VASP's, shifted by our DFT code's difference from it on single points in r²SCAN. The HSE06 value comes from the same code and supercells as its levels, with no dispersion forces. The rev-vdW-DF2 value comes from single points in VASP on r²SCAN's structures and spins, at each charge within 0.5 eV of the lowest in r²SCAN. HSE06's and rev-vdW-DF2's formation energies haven't been checked against measurements. HSE06's value rests on elemental Ru, and a hybrid is poorly suited to a metal with partly filled d bands.", "r²SCAN": {"program": "VASP, shifted towards our DFT code", "charge": 2, "energy_eV": 7.58}, "HSE06": {"program": "our DFT code", "charge": 2, "energy_eV": 6.93, "by_charge_with_fermi_level_at_valence_band_top_eV": {"+3": 1.17, "+2": 1.7, "+1": 5.02, "0": 8.7, "−1": 12.61, "−2": 17.33}}, "rev-vdW-DF2": {"program": "VASP, shifted towards our DFT code", "charge": 2, "energy_eV": 7.72}, "agreement": {"on_the_sign": "they agree", "spread_eV": 0.79, "spread_as_percent_of_the_mean_size": 11}}, "explaining_quantities": {"about": "These are for the first supercell, and the charges that came out stable, except those whose energy is only an estimate. Each functional relaxes from the last one's structure, and stops once it's predicted to gain under 8 meV more (16 in r²SCAN, after its first step), so distances may be a few hundredths of an Å off its own minimum, or still the last one's. One k-point can split bonds that should be equal, by as much as 6% for a soft centre in a narrow gap, and so a splitting of that size doesn't show a real distortion. A guest's move off its site may be false too. Orbitals are Kohn–Sham ones at the supercell's one k-point, which misses the band edges, and count from that functional's own valence-band top with no correction for the cell's charge, so they aren't transition levels. The nearest atoms needn't all be bonded.", "host_band_edges_on_r²SCAN's_structure_with_the_mean_potentials_aligned": {"r²SCAN": {"valence_band_top_eV": 0.0, "conduction_band_bottom_eV": 4.48}, "HSE06": {"valence_band_top_eV": -0.63, "conduction_band_bottom_eV": 4.59}}, "host_static_permittivity_in_r²SCAN_principal_values": [8.0, 8.0, 9.3], "r²SCAN": {"moments_and_shares": "within VASP's atomic spheres", "by_charge": {"+3": {"nearest_atoms_Å": {"N": [2.03, 2.17, 2.17, 2.19, 2.19, 2.28], "Al": [2.29, 2.29, 2.39]}, "largest_move_of_a_host_atom_Å": 0.84, "the_cell's_moment_μB": 1, "moment_on_the_guest_μB": 0.64, "highest_filled_orbital": {"eV": 0.28, "percent_on_the_guest": 57}, "lowest_empty_orbital": {"eV": 1.1, "percent_on_the_guest": 69}}, "+2": {"nearest_atoms_Å": {"N": [2.16, 2.16, 2.16, 2.19, 2.19, 2.19], "Al": [2.22, 2.22, 2.23, 2.6, 2.6, 2.62]}, "largest_move_of_a_host_atom_Å": 0.3, "the_cell's_moment_μB": 0, "highest_filled_orbital": {"eV": 0.67, "percent_on_the_guest": 72}, "lowest_empty_orbital": {"eV": 3.79, "percent_on_the_guest": 68}}, "+1": {"nearest_atoms_Å": {"N": [2.16, 2.16, 2.25, 2.25, 2.25, 2.44], "Al": [2.23, 2.23, 2.24, 2.48, 2.48, 2.53]}, "largest_move_of_a_host_atom_Å": 0.27, "the_cell's_moment_μB": 1, "moment_on_the_guest_μB": 0.72, "highest_filled_orbital": {"eV": 2.88, "percent_on_the_guest": 68}, "lowest_empty_orbital": {"eV": 3.92, "percent_on_the_guest": 70}}, "0": {"is_settled": false, "nearest_atoms_Å": {"N": [2.05, 2.06, 2.23], "Ga": [2.22], "Al": [2.36, 2.36, 2.4, 2.4]}, "largest_move_of_a_host_atom_Å": 0.43, "the_cell's_moment_μB": 2, "moment_on_the_guest_μB": 1.33, "highest_filled_orbital": {"eV": 2.29, "percent_on_the_guest": 60}, "lowest_empty_orbital": {"eV": 3.3, "percent_on_the_guest": 75}}, "-1": {"nearest_atoms_Å": {"N": [2.01, 2.13, 2.27], "Ga": [2.18], "Al": [2.26, 2.36, 2.41, 2.46]}, "largest_move_of_a_host_atom_Å": 0.73, "the_cell's_moment_μB": 1, "moment_on_the_guest_μB": 0.66, "highest_filled_orbital": {"eV": 2.8, "percent_on_the_guest": 73}, "lowest_empty_orbital": {"eV": 3.81, "percent_on_the_guest": 66}}, "-2": {"nearest_atoms_Å": {"N": [2.09, 2.11, 2.31], "Ga": [2.15], "Al": [2.27, 2.33, 2.35, 2.47]}, "largest_move_of_a_host_atom_Å": 0.83, "the_cell's_moment_μB": 0, "highest_filled_orbital": {"eV": 2.98, "percent_on_the_guest": 69}, "lowest_empty_orbital": {"eV": 5.08, "percent_on_the_guest": 15}}}}, "HSE06": {"moments_and_shares": "Hirshfeld's and Voronoi's, in our DFT code", "by_charge": {"+3": {"nearest_atoms_Å": {"N": [2.01, 2.15, 2.15, 2.17, 2.17, 2.26], "Al": [2.3, 2.3, 2.41]}, "largest_move_of_a_host_atom_Å": 0.85, "the_cell's_moment_μB": 1, "moment_on_the_guest_μB": 0.64, "highest_filled_orbital": {"eV": 0.17, "percent_on_the_guest": 37}, "lowest_empty_orbital": {"eV": 2.19, "percent_on_the_guest": 56}}, "+2": {"nearest_atoms_Å": {"N": [2.15, 2.15, 2.15, 2.17, 2.17, 2.17], "Al": [2.23, 2.23, 2.24, 2.6, 2.6, 2.63]}, "largest_move_of_a_host_atom_Å": 0.3, "the_cell's_moment_μB": 0, "highest_filled_orbital": {"eV": 0.54, "percent_on_the_guest": 54}, "lowest_empty_orbital": {"eV": 5.08, "percent_on_the_guest": 52}}, "+1": {"nearest_atoms_Å": {"N": [2.14, 2.14, 2.23, 2.23, 2.24, 2.42], "Al": [2.23, 2.24, 2.24, 2.49, 2.49, 2.55]}, "largest_move_of_a_host_atom_Å": 0.28, "the_cell's_moment_μB": 1, "moment_on_the_guest_μB": 0.68, "highest_filled_orbital": {"eV": 2.83, "percent_on_the_guest": 53}, "lowest_empty_orbital": {"eV": 5.28, "percent_on_the_guest": 54}}, "0": {"nearest_atoms_Å": {"N": [2.02, 2.03, 2.22], "Ga": [2.21], "Al": [2.37, 2.37, 2.39, 2.39]}, "largest_move_of_a_host_atom_Å": 0.42, "the_cell's_moment_μB": 2, "moment_on_the_guest_μB": 1.24, "highest_filled_orbital": {"eV": 2.35, "percent_on_the_guest": 44}, "lowest_empty_orbital": {"eV": 4.38, "percent_on_the_guest": 51}}, "-1": {"nearest_atoms_Å": {"N": [2.0, 2.11, 2.25], "Ga": [2.18], "Al": [2.25, 2.36, 2.41, 2.45]}, "largest_move_of_a_host_atom_Å": 0.72, "the_cell's_moment_μB": 1, "moment_on_the_guest_μB": 0.61, "highest_filled_orbital": {"eV": 2.82, "percent_on_the_guest": 50}, "lowest_empty_orbital": {"eV": 4.9, "percent_on_the_guest": 44}}, "-2": {"nearest_atoms_Å": {"N": [2.07, 2.09, 2.28], "Ga": [2.16], "Al": [2.26, 2.32, 2.35, 2.47]}, "largest_move_of_a_host_atom_Å": 0.81, "the_cell's_moment_μB": 0, "highest_filled_orbital": {"eV": 3.06, "percent_on_the_guest": 46}, "lowest_empty_orbital": {"eV": 5.83, "percent_on_the_guest": 6}}}}, "DD-RSH-CAM": {"moments_and_shares": "Hirshfeld's and Voronoi's, in our DFT code", "by_charge": {"+3": {"nearest_atoms_Å": {"N": [2.01, 2.14, 2.14, 2.16, 2.16, 2.26], "Al": [2.29, 2.29, 2.41]}, "largest_move_of_a_host_atom_Å": 0.86, "the_cell's_moment_μB": 1, "moment_on_the_guest_μB": 0.7, "highest_filled_orbital": {"eV": 0.02, "percent_on_the_guest": 32}, "lowest_empty_orbital": {"eV": 3.38, "percent_on_the_guest": 57}}, "+2": {"nearest_atoms_Å": {"N": [2.15, 2.14, 2.15, 2.17, 2.17, 2.17], "Al": [2.22, 2.22, 2.23, 2.61, 2.61, 2.63]}, "largest_move_of_a_host_atom_Å": 0.3, "the_cell's_moment_μB": 0, "highest_filled_orbital": {"eV": 0.32, "percent_on_the_guest": 50}, "lowest_empty_orbital": {"eV": 6.32, "percent_on_the_guest": 49}}, "+1": {"nearest_atoms_Å": {"N": [2.15, 2.15, 2.22, 2.22, 2.25, 2.4], "Al": [2.22, 2.23, 2.23, 2.51, 2.51, 2.56]}, "largest_move_of_a_host_atom_Å": 0.27, "the_cell's_moment_μB": 1, "moment_on_the_guest_μB": 0.71, "highest_filled_orbital": {"eV": 2.65, "percent_on_the_guest": 51}, "lowest_empty_orbital": {"eV": 6.53, "percent_on_the_guest": 51}}, "0": {"nearest_atoms_Å": {"N": [2.03, 2.04, 2.23], "Ga": [2.21], "Al": [2.37, 2.37, 2.38, 2.38]}, "largest_move_of_a_host_atom_Å": 0.42, "the_cell's_moment_μB": 2, "moment_on_the_guest_μB": 1.33, "highest_filled_orbital": {"eV": 2.32, "percent_on_the_guest": 42}, "lowest_empty_orbital": {"eV": 5.68, "percent_on_the_guest": 49}}, "-1": {"nearest_atoms_Å": {"N": [2.01, 2.12, 2.27], "Ga": [2.19], "Al": [2.26, 2.35, 2.41, 2.44]}, "largest_move_of_a_host_atom_Å": 0.72, "the_cell's_moment_μB": 1, "moment_on_the_guest_μB": 0.66, "highest_filled_orbital": {"eV": 2.87, "percent_on_the_guest": 49}, "lowest_empty_orbital": {"eV": 6.09, "percent_on_the_guest": 38}}, "-2": {"nearest_atoms_Å": {"N": [2.07, 2.1, 2.29], "Ga": [2.17], "Al": [2.25, 2.33, 2.34, 2.46]}, "largest_move_of_a_host_atom_Å": 0.82, "the_cell's_moment_μB": 0, "highest_filled_orbital": {"eV": 3.19, "percent_on_the_guest": 42}, "lowest_empty_orbital": {"eV": 6.78, "percent_on_the_guest": 5}}}}}, "structure": {"host": {"relaxed_in": "r²SCAN", "relaxed_by": "our DFT code", "cell": {"a": 10.019, "b": 6.231, "c": 7.364, "beta": 132.87}, "sites": [["Ga", "2a", 0, 0, 0], ["Al", "2a", 0.0854, 0, 0.6667], ["Al", "2a", 0.5012, 0, 0.0005], ["Al", "2a", 0.5827, 0, 0.666], ["Al", "4b", 0.2511, 0.2502, 0.5008], ["Al", "4b", 0.3348, 0.2494, 0.1681], ["N", "2a", 0.3109, 0, 0.0007], ["N", "2a", 0.3929, 0, 0.6667], ["N", "2a", 0.8052, 0, 1], ["N", "2a", 0.8928, 0, 0.6602], ["N", "4b", 0.0613, 0.2506, 0.5008], ["N", "4b", 0.1471, 0.2548, 0.1709]], "starting_structure": "an ordered model of a disordered alloy, made by putting other elements into a structure from the Materials Project or the Crystallography Open Database and relaxing it with the learned potential PET-OMat"}, "defect_in_r²SCAN": {"supercell_vectors_Å": [[-5.009, -6.231, -5.396], [5.009, -6.231, 5.396], [-5.01, -6.231, 5.398]], "the_16_nearest_atoms_from_the_guest_by_charge_Å": {"+3": [["N", -1.32, 0.0, -1.55], ["N", -1.12, -1.53, 1.05], ["N", -1.12, 1.53, 1.05], ["N", 1.39, -1.54, -0.68], ["N", 1.39, 1.54, -0.68], ["N", 1.34, 0.0, 1.85], ["Al", 0.89, -1.75, 1.19], ["Al", 0.89, 1.75, 1.19], ["Al", 1.6, 0.0, -1.77], ["Al", -1.87, -1.64, -0.75], ["Al", -1.87, 1.64, -0.75], ["Al", -1.82, 0.0, 2.04], ["Ga", 0.75, -3.14, -1.64], ["Ga", 0.75, 3.14, -1.64], ["N", -1.18, -3.11, -1.62], ["N", -1.18, 3.11, -1.62]], "+2": [["N", -1.15, -1.58, 0.93], ["N", -1.15, 1.58, 0.93], ["N", -1.16, 0.0, -1.83], ["N", 1.32, 1.51, -0.87], ["N", 1.33, 0.0, 1.74], ["N", 1.32, -1.52, -0.87], ["Al", 0.86, 1.77, 1.03], ["Al", 0.86, -1.77, 1.03], ["Al", 0.88, 0.0, -2.05], ["Al", -1.82, 1.6, -0.92], ["Al", -1.82, -1.61, -0.92], ["Al", -1.84, 0.0, 1.87], ["Ga", 0.7, 0.0, 3.62], ["Ga", 0.72, 3.14, -1.8], ["Ga", 0.72, -3.14, -1.8], ["Al", 3.25, 1.55, -0.89]], "+1": [["N", -1.04, -1.61, 0.98], ["N", -1.04, 1.61, 0.98], ["Al", 0.92, 0.0, -2.03], ["Al", 0.99, -1.69, 1.08], ["Al", 0.99, 1.69, 1.08], ["N", 1.43, -1.51, -0.85], ["N", 1.43, 1.51, -0.85], ["N", -1.09, 0.0, -1.97], ["N", 1.56, 0.0, 1.88], ["Al", -1.69, -1.57, -0.92], ["Al", -1.69, 1.57, -0.92], ["Al", -1.71, 0.0, 1.87], ["Ga", 0.84, -3.12, -1.78], ["Ga", 0.84, 3.13, -1.78], ["N", -1.09, -3.12, -1.78], ["N", -1.09, 3.12, -1.78]], "0, not settled": [["N", -0.3, -1.39, -1.48], ["N", -0.32, 0.57, 1.95], ["Ga", -1.31, -1.55, 0.9], ["N", -0.46, 1.89, -1.09], ["Al", -1.12, 0.24, -2.06], ["Al", -1.12, 1.9, 0.83], ["Al", 1.58, 0.3, 1.78], ["Al", 1.61, -1.36, -1.14], ["Al", 1.49, 1.83, -1.06], ["N", 2.08, -1.33, 0.78], ["N", 2.06, 1.84, 0.76], ["N", 2.12, 0.27, -1.98], ["N", -0.45, -2.99, 1.74], ["N", -3.17, -1.36, 0.79], ["N", -2.99, 1.81, 0.77], ["N", -2.99, 0.24, -1.96]], "-1": [["N", -0.03, -1.21, -1.61], ["N", -0.3, 0.55, 2.04], ["Ga", -1.16, -1.35, 1.27], ["Al", -0.99, 0.41, -1.99], ["N", -0.33, 2.04, -0.93], ["Al", 1.77, -1.19, -1.02], ["Al", -0.95, 2.0, 0.95], ["Al", 1.62, 0.41, 1.8], ["Al", 1.6, 1.91, -0.85], ["N", 2.27, -1.2, 0.91], ["N", 2.32, 0.44, -1.85], ["N", 2.21, 2.0, 0.94], ["N", -3.03, -1.21, 1.0], ["N", -2.86, 0.4, -1.84], ["Al", -0.89, -2.74, -1.88], ["N", -0.3, -2.88, 1.96]], "-2": [["N", 0.1, -1.12, -1.76], ["N", -0.15, 0.58, 2.02], ["Ga", -0.93, -1.55, 1.16], ["Al", -0.81, 0.47, -2.06], ["N", -0.15, 2.07, -1.02], ["Al", -0.78, 2.0, 0.9], ["Al", 1.83, -1.11, -0.98], ["Al", 1.73, 0.38, 1.72], ["Al", 1.73, 1.85, -0.88], ["N", 2.48, -1.21, 0.91], ["N", 2.51, 0.44, -1.9], ["N", 2.36, 1.98, 0.91], ["N", -2.84, -1.24, 0.98], ["N", -2.7, 0.42, -1.88], ["Al", -0.72, -2.7, -1.9], ["N", -2.67, 1.98, 0.91]]}}}, "notes": {"on all the methods": ["Charges from +4 to −4 were calculated, in a supercell of 64 atoms whose images lie 9.6 Å apart. There, at one mean-value k-point, away from Γ, VASP relaxed 197 defect structures with PBEsol, and then, with r²SCAN, the best at each charge that the defect held. A relaxation stops, often at its first step in the second functional, once it is predicted to gain under 4 meV more in the first or 8 meV in the second (16 after its first step), and that gain is counted. One that runs out of steps may have up to 50 meV left. The size correction (after Kumagai and Oba) uses a static permittivity of 8.0 to 9.3 by axis. Of the structures in PBEsol, 96 began from random places, at charges of +4, +3, +2, +1, 0, −1, −2 and −3. Where PBEsol left other forms near the best there, the lowest few were relaxed in r²SCAN too. Last, eight in PBEsol began from the best structure of a nearby charge. That stage found no clearly lower state that is counted. Since the first supercell's size can decide between close structures, nine more of them, at charges of +1, 0, −1 and −2, were relaxed in r²SCAN in a larger one too. No clearly lower state came of that.", "Only its likeliest places and some random ones were calculated, so a lower one may have been missed.", "A guest that takes a host atom's site, and leaves that atom between the others, can count as this defect too, but the search often misses such forms. The values aren't compared with those of the two as separate defects, which may cost less.", "Only the nearest neighbours are listed, so longer bonds may be left out.", "Every value leaves out spin–orbit coupling, which in r²SCAN hardly changes the host's gap.", "The host was relaxed with its symmetry kept. On a coarser k-mesh that both codes took, VASP's gap with the supercell's PAW files differs from our DFT code's in HSE06 by −0.008 eV (−0.2%), and in DD-RSH-CAM by −0.045 eV (−0.7%). The conduction-band bottom is set by our DFT code's gap, so depths below it from VASP's cells would change by as much against VASP's own.", "DD-RSH-CAM's share of exact exchange comes from the electronic permittivity in r²SCAN, and wasn't made self-consistent. Fitted to the screening in the random-phase approximation on r²SCAN's bands, its inverse range is 1.44 Å⁻¹.", "The search can still miss a lower structure. In 91 settled defects of a random sample, twelve further random starting structures at each charge that they held lowered the least energy at some Fermi level by over 0.1 eV in 11, in r²SCAN's first supercell. The median of those falls was 0.4 eV (17% of the gap), and the largest 1.9 eV. Counting unstable charges too, 27 of 424 states fell by over 0.1 eV. This record's values include no such further random structures.", "To scale any error here, 0.1 eV is 1.9% of this crystal's gap in HSE06. The tests and other runs of ours that the methods' notes cite mostly used earlier builds of the programs."], "on r²SCAN": ["Aligned by the mean electrostatic potential, HSE06's valence-band top lies 0.63 eV below r²SCAN's, and its conduction-band bottom 0.11 eV above r²SCAN's, whose gap is 4.48 eV with the supercell's settings. Unless it is said below, a deep level stays put while those edges move, so its depth changes by that edge's shift.", "With r²SCAN, VASP also relaxed the states that are stable or nearly so in a larger supercell, of 128 atoms whose images lie 11.8 Å apart, and corrected them likewise. That changed their energies by −0.09 eV at +3, +0.07 eV at +2, +0.04 eV at +1, +0.05 eV at 0, +0.13 eV at −1 and +0.26 eV at −2. The results include those changes, while the structures and the relaxation that follows a capture are the first cell's. Any other charge takes the change of the nearest one that was repeated. Counting from the valence-band top, the first cell alone gave (+3/+2) at 0.65 eV; (+2/+1) at 3.45 eV; (+1/0) at 3.50 eV; (0/−1) at 3.95 eV; (−1/−2) at 4.65 eV. A still larger cell might move (+3/+2) and (−1/−2) by up to as much again, either way.", "At a charge of +2, it has 6 N at 2.16 to 2.19 Å and 6 Al at 2.22 to 2.62 Å. At a charge of +1, with one unpaired electron and 75% of the atoms' spin on one Ru, it has 6 N at 2.16 to 2.44 Å and 6 Al at 2.23 to 2.53 Å. At a charge of +3, with one unpaired electron and 71% of the atoms' spin on one Ru, it has 6 N at 2.03 to 2.28 Å and 3 Al at 2.29 to 2.39 Å, and one Al atom has moved 0.8 Å away from it. At a charge of 0, with two unpaired electrons and 76% of the atoms' spin on one Ru, it has 3 N at 2.05 to 2.23 Å, 1 Ga at 2.22 Å and 4 Al at 2.36 to 2.40 Å. At a charge of −1, with one unpaired electron and 70% of the atoms' spin on one Ru, it has 3 N at 2.01 to 2.27 Å, 1 Ga at 2.18 Å and 3 Al at 2.26 to 2.41 Å, and one N atom has moved 0.7 Å away from it.", "These energies put the crystal 2 meV per atom above its competing phases of other formulas, which is within the functional's error, so it is taken as level with them, which narrows the chemical potentials' range or fixes them. From its element at 0 K, whatever else that would form, it costs 0.79 eV less.", "Of that relaxation, 0.23 eV is the correction for the cell's size, mostly for the ions' polarisation beyond it. The motion and its forces are only those within the cell. By the forces that set off that motion, the phonons' mean energy is 74 meV, and so the Huang–Rhys factor is 16. That makes the band 0.69 eV wide at half its height in the cold, and 0.74 eV at 300 K. The two states' parabolas cross 1.1 eV up, which is the classical barrier to capture without light. Any error in HSE06's gap passes into these energies. Stiff modes rule the phonons' mean energy, so the Huang–Rhys factor is a lower bound. This isn't the light of a transition within Ru's own d or f shells, which wasn't calculated. In our tests of an earlier version of this method in GaN, emission peaks were 0.15 to 0.9 eV too low, or 4 to 26% of its gap.", "Where Ru has a partly filled d or f shell, its levels are less sure, since r²SCAN misplaces such a shell. The spin isn't settled, since in the first supercell, with no unpaired electrons the charge of 0 lies only about 0.08 eV higher than with two.", "With the Fermi level at the valence-band top, the formation energy is 30.47 eV at a charge of −4. By these runs that charge is never stable, and in a larger cell the defect may not keep it.", "N₂ is taken as no richer than at 1000 K and 1 bar, and all else is at 0 K.", "The size correction reaches 5.2 eV in the first supercell, so the energy at a charge of +4, +3 and +2 is less sure. The charge +1 is stable by only 0.05 eV, which is within this method's error, so it may not be stable at all. Its structure at a charge of −2 isn't described here, and may differ by bonds that are broken or made. HSE06 often makes so wide a gap too narrow, by a few tenths of an eV or, in the widest, by over 2 eV, so levels may lie further from one edge or both than is given, and one just inside the true gap may be missed. The edges' error also passes into the formation energies of charged states, and of those with a shallow or localised carrier.", "The chemical potentials rest on energies at 0 K in r²SCAN, by our DFT code, of the elements, the host and any competing phases, each relaxed within its symmetry and searched for lower magnetic states in small cells. Those phases were picked from lists of known and predicted crystals by earlier calculations and learned potentials' estimates, so one may have been missed. Unmeasured cells that seem to be only the host with a little of the guest weren't counted."], "on HSE06": ["Our DFT code then relaxed the perfect cell and ten of the defect's structures in HSE06, on the same lattice. The perfect cell's atoms moved by up to 0.01 Å, which gained 0.01 eV, and the defect's structures were given the same moves beforehand. The valence-band top and the gap of 5.23 eV are HSE06's by our DFT code for the crystal's own cell, whose atoms were relaxed likewise, but on a k-mesh and with its symmetry kept. That hardly changed the gap.", "At each structure's end our DFT code searched for a lower electronic state, with the net spin free. The atoms were held in that search, so it can miss a state that is lower only once they have moved. For the states that count it found none more than 0.03 eV lower.", "With r²SCAN, VASP also relaxed the states that are stable or nearly so in a larger supercell, of 128 atoms whose images lie 11.8 Å apart, and corrected them likewise. That changed their energies by −0.09 eV at +3, +0.07 eV at +2, +0.04 eV at +1, +0.05 eV at 0, +0.13 eV at −1 and +0.26 eV at −2. HSE06 wasn't run in that cell, and its energies at those charges are given the same changes. A still larger cell might move a level by up to as much again, either way. Any other charge takes the change of the nearest one that was repeated.", "As the Fermi level rises through the gap, the defect's charge goes from +3 to +2, then +1, then 0, then −1, then −2. (+3/+2) lies 0.53 eV above the valence-band top and 4.70 eV below the conduction-band bottom. (+2/+1) lies 3.31 eV above the valence-band top and 1.92 eV below the conduction-band bottom. (+1/0) lies 3.69 eV above the valence-band top and 1.54 eV below the conduction-band bottom. (0/−1) lies 3.90 eV above the valence-band top and 1.33 eV below the conduction-band bottom. (−1/−2) lies 4.72 eV above the valence-band top and 0.50 eV below the conduction-band bottom.", "At a charge of +2, it has 6 N at 2.16 Å and 5 Al at 2.23 to 2.60 Å. At a charge of +3, with one unpaired electron and 64% of the atoms' spin on one Ru, it has 6 N at 2.01 to 2.26 Å and 3 Al at 2.30 to 2.41 Å, and one Al atom has moved 0.9 Å away from it. At a charge of +1, with one unpaired electron and 68% of the atoms' spin on one Ru, it has 6 N at 2.14 to 2.42 Å and 6 Al at 2.23 to 2.55 Å. At a charge of 0, with two unpaired electrons and 62% of the atoms' spin on one Ru, it has 3 N at 2.02 to 2.22 Å, 1 Ga at 2.21 Å and 4 Al at 2.37 to 2.39 Å. At a charge of −1, with one unpaired electron and 61% of the atoms' spin on one Ru, it has 3 N at 2.00 to 2.25 Å, 1 Ga at 2.18 Å and 3 Al at 2.25 to 2.41 Å, and one N atom has moved 0.7 Å away from it.", "The defect's own relaxation in HSE06 gained 0.05 eV at +4, 0.04 eV at +3, 0.04 eV at +2, 0.04 eV at +1, 0.03 eV at 0, 0.02 eV at −1, 0.03 eV at −2, 0.03 eV at −3 and 0.03 eV at −4.", "At a charge of +1 the defect can capture a hole from the valence-band top, which frees 3.31 eV. The atoms then move, by 1.9 amu^½ Å in mass-weighted distance, and give 1.11 eV to phonons, so the emission peaks at 2.20 eV. Of that relaxation, 0.25 eV is the correction for the cell's size, mostly for the ions' polarisation beyond it. The motion and its forces are only those within the cell. By the forces that set off that motion, the phonons' mean energy is 75 meV, and so the Huang–Rhys factor is 15. That makes the band 0.68 eV wide at half its height in the cold, and 0.72 eV at 300 K. The two states' parabolas cross 1.1 eV up, which is the classical barrier to capture without light. Any error in HSE06's gap passes into these energies. Stiff modes rule the phonons' mean energy, so the Huang–Rhys factor is a lower bound. This isn't the light of a transition within Ru's own d or f shells, which wasn't calculated. This hybrid's light, as it's calculated here, wasn't checked against measurement.", "Where Ru has a partly filled d or f shell, its levels are less sure, since its starting structures and spins come from semilocal functionals, and a hybrid too can misplace such a shell.", "The charge 0 is stable by only 0.10 eV, which is within this method's error, so it may not be stable at all. HSE06 often makes so wide a gap too narrow, by a few tenths of an eV or, in the widest, by over 2 eV, so levels may lie further from one edge or both than is given, and one just inside the true gap may be missed."], "on DD-RSH-CAM": ["Our DFT code then relaxed the perfect cell and ten of the defect's structures in DD-RSH-CAM, on the same lattice. The perfect cell's atoms moved by up to 0.01 Å, which gained 0.00 eV, and the defect's structures were given the same moves beforehand. The valence-band top and the gap of 5.99 eV are DD-RSH-CAM's by our DFT code for the crystal's own cell, whose atoms were relaxed likewise, but on a k-mesh and with its symmetry kept. That hardly changed the gap. DD-RSH-CAM's share of exact exchange falls from 100% at short range to 23% at long range, which is the inverse of the crystal's electronic permittivity, and is half way between at 0.3 Å.", "At each structure's end our DFT code searched for a lower electronic state, with the net spin free. The atoms were held in that search, so it can miss a state that is lower only once they have moved. For the states that count it found none more than 0.03 eV lower.", "With r²SCAN, VASP also relaxed the states that are stable or nearly so in a larger supercell, of 128 atoms whose images lie 11.8 Å apart, and corrected them likewise. That changed their energies by −0.09 eV at +3, +0.07 eV at +2, +0.04 eV at +1, +0.05 eV at 0, +0.13 eV at −1 and +0.26 eV at −2. DD-RSH-CAM wasn't run in that cell, and its energies at those charges are given the same changes. A still larger cell might move a level by up to as much again, either way. Any other charge takes the change of the nearest one that was repeated.", "As the Fermi level rises through the gap, the defect's charge goes from +3 to +2, then +1, then 0, then −1, then −2. (+3/+2) lies 1.03 eV above the valence-band top and 4.95 eV below the conduction-band bottom. (+2/+1) lies 3.85 eV above the valence-band top and 2.14 eV below the conduction-band bottom. (+1/0) lies 4.38 eV above the valence-band top and 1.61 eV below the conduction-band bottom. (0/−1) lies 4.60 eV above the valence-band top and 1.39 eV below the conduction-band bottom. (−1/−2) lies 5.45 eV above the valence-band top and 0.54 eV below the conduction-band bottom.", "That puts (+3/+2) 4.42 eV, (+2/+1) 1.81 eV, (+1/0) 1.71 eV, (0/−1) 1.20 eV and (−1/−2) 0.45 eV below HSE06's conduction-band bottom.", "At a charge of +2, it has 6 N at 2.16 Å and 5 Al at 2.22 to 2.61 Å. At a charge of +3, with one unpaired electron and 70% of the atoms' spin on one Ru, it has 6 N at 2.01 to 2.26 Å and 3 Al at 2.29 to 2.41 Å, and one Al atom has moved 0.9 Å away from it. At a charge of +1, with one unpaired electron and 71% of the atoms' spin on one Ru, it has 6 N at 2.15 to 2.40 Å and 6 Al at 2.22 to 2.56 Å. At a charge of 0, with two unpaired electrons and 66% of the atoms' spin on one Ru, it has 3 N at 2.03 to 2.23 Å, 1 Ga at 2.21 Å and 4 Al at 2.38 Å. At a charge of −1, with one unpaired electron and 64% of the atoms' spin on one Ru, it has 3 N at 2.01 to 2.27 Å, 1 Ga at 2.19 Å and 4 Al at 2.26 to 2.44 Å, and one N atom has moved 0.7 Å away from it.", "The defect's own relaxation in DD-RSH-CAM gained 0.09 eV at +4, 0.06 eV at +3, 0.05 eV at +2, 0.04 eV at +1, 0.04 eV at 0, 0.03 eV at −1, 0.04 eV at −2, 0.04 eV at −3 and 0.05 eV at −4.", "At a charge of +1 the defect can capture a hole from the valence-band top, which frees 3.85 eV. The atoms then move, by 1.8 amu^½ Å in mass-weighted distance, and give 1.13 eV to phonons, so the emission peaks at 2.72 eV. Of that relaxation, 0.25 eV is the correction for the cell's size, mostly for the ions' polarisation beyond it. The motion and its forces are only those within the cell. By the forces that set off that motion, the phonons' mean energy is 78 meV, and so the Huang–Rhys factor is 15. That makes the band 0.70 eV wide at half its height in the cold, and 0.73 eV at 300 K. The two states' parabolas cross 1.6 eV up, which is the classical barrier to capture without light. Any error in DD-RSH-CAM's gap passes into these energies. Stiff modes rule the phonons' mean energy, so the Huang–Rhys factor is a lower bound. This isn't the light of a transition within Ru's own d or f shells, which wasn't calculated. This hybrid's light, as it's calculated here, wasn't checked against measurement.", "Where Ru has a partly filled d or f shell, its levels are less sure, since its starting structures and spins come from semilocal functionals, and a hybrid too can misplace such a shell.", "The charge 0 is stable by only 0.11 eV, which is within this method's error, so it may not be stable at all."]}, "run_times": ["HSE06 single point, with a search for lower states, in our DFT code, 2 runs (64 to 65 atoms): 99 to 129 s each on 8 vCPUs (AMD EPYC, Intel Xeon).", "HSE06 relaxation, with a search for lower states, in our DFT code, 11 runs (64 to 65 atoms): 53 to 1,422 s each on 8 vCPUs (AMD EPYC, Intel Xeon).", "HSE06 band edges of the host in our DFT code (16 atoms): 16 s on 16 vCPUs (AMD EPYC).", "HSE06 relaxation of the host's own cell in our DFT code (16 atoms): 155 s on 8 vCPUs (Intel Xeon).", "HSE06 band edges of the host in our DFT code (16 atoms): 84 s on 8 vCPUs (Intel Xeon).", "DD-RSH-CAM single point, with a search for lower states, in our DFT code, 2 runs (64 to 65 atoms): 124 to 237 s each on 8 vCPUs (AMD EPYC, Intel Xeon).", "DD-RSH-CAM relaxation, with a search for lower states, in our DFT code, 11 runs (64 to 65 atoms): 70 to 1,369 s each on 8 vCPUs (AMD EPYC, Intel Xeon).", "DD-RSH-CAM band edges of the host in our DFT code (16 atoms): 28 s on 16 vCPUs (AMD EPYC).", "DD-RSH-CAM relaxation of the host's own cell in our DFT code (16 atoms): 94 s on 8 vCPUs (AMD EPYC).", "DD-RSH-CAM band edges of the host in our DFT code (16 atoms): 79 s on 8 vCPUs (AMD EPYC).", "HSE06 single point of a reference in our DFT code (2 atoms): 31 s on 8 vCPUs (AMD EPYC).", "r²SCAN single point, with a search for lower states, in our DFT code, 7 runs (64 to 65 atoms): 20 to 81 s each on 8 vCPUs (AMD EPYC, Intel Xeon).", "r²SCAN single point of a reference in our DFT code (2 atoms): 7 s on 8 vCPUs (AMD EPYC).", "G₀W₀ of the host in our DFT code (16 atoms): 24 s on 16 vCPUs (AMD EPYC).", "G₀W₀ of a doped supercell in our DFT code, 2 runs (65 atoms): 81 to 82 s each on 16 vCPUs (Intel Xeon)."]}